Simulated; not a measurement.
{"formula": "ScSi", "space_group": "Cmcm", "property": "lattice thermal conductivity", "of": {"temperature_K": 300}, "method": {"name": "the phonons' Boltzmann equation with three-phonon, four-phonon and isotope scattering but none by electrons, and wave-like tunnelling between branches, on forces from r²SCAN", "program": "The DFT code, phono3py 4.13 and FourPhonon 1.3, with our own scripts for the force constants", "known_error": "In our test on six metals, against the lattice's part in published calculations that have the electrons' scattering, three came within 15% and three were about 2 to 4 times too high, and four carbides and nitrides that we checked for their high values were 4 to 9 times too high."}, "notes": ["The conductivity is a mean over directions, for the perfect lattice as it is at 0 K, whether or not that survives to this temperature.", "The force constants were fitted to the forces in 128 randomly displaced supercells, without the long-range forces of Born charges, which need a gap.", "In r²SCAN the crystal has no gap, or one of under 0.1 eV. Heat that electrons carry, which is most of a good metal's, is left out, and so is their scattering of phonons. In our test, InAs, InSb and black phosphorus, whose calculated gaps are under 0.1 eV, came within 13% of their measured conductivities. Cu, TiC and θ-TaN came within 15% of the lattice's part in published calculations that have that scattering, but W was 4 times as high. Al was about 2 to 3.5 times as high as published even without it.", "The strongest bonds set the cubic forces' share, which says little of a loosely held atom.", "The carriers' medians are weighted by the heat that each mode carries, and that of the free path needn't be the product of the other two. These medians follow whichever modes still carry the heat, so more scattering can raise them.", "Branches are counted from the lowest at each wavevector.", "The phonons' mesh has 3,570 wavevectors, and a listed mode's share of the heat is that of all its equivalent wavevectors together. The modes nearest Γ also stand for the longer waves that the mesh misses, so their shares, and those of the lowest frequencies, depend on the mesh.", "The grains' walls are taken to scatter every phonon.", "The heat capacity and the diffusivity too are the vibrations' alone.", "The supercells' electrons are smeared by 0.2 eV, which weakens any anomaly that comes from the Fermi surface.", "Wavevectors q are in the reciprocal axes of the conventional cell."], "structure": {"cell": {"a": 3.992, "b": 9.892, "c": 3.663}, "sites": [["Sc", "4c", 0, 0.139, 0.25], ["Si", "4c", 0, 0.4193, 0.25]], "relaxed_in": "r²SCAN", "starting_structure": "a calculated one from the Materials Project"}, "values": {"conductivity_W_per_m_K": 29, "conductivity_by_axis_W_per_m_K": {"a": 32, "b": 21, "c": 35}, "isotopically_pure_conductivity_W_per_m_K": 30, "conductivity_in_100_nm_grains_W_per_m_K": 18, "lattice_thermal_diffusivity_mm2_per_s": 15, "isochoric_heat_capacity_MJ_per_m3_K": 2.01, "heat_carriers": {"median_free_path_nm": 53, "median_speed_km_per_s": 4.1, "median_lifetime_ps": 12, "percent_of_heat_capacity_that_carries_half_the_heat": 4.1}, "frequency_below_which_heat_is_carried_cm-1": {"50%": 136, "90%": 219}, "percent_of_heat_by_frequency_cm-1": {"0 to 50": 12, "50 to 100": 19, "100 to 150": 27, "150 to 200": 25, "200 to 250": 11, "250 to 300": 5, "over 300": 2}, "percent_of_heat_by_branch": {"1": 28, "2": 25, "3": 29, "4": 5, "5": 3, "6": 4, "7 to 12": 6}, "modes_that_carry_the_most_heat": [{"branch": 3, "at": "q = (0, 0, 1/17)", "equivalent_wavevectors": 2, "frequency_cm-1": 43, "speed_km_per_s": 7.8, "lifetime_ps": 120, "percent_of_heat": 1.6}, {"branch": 3, "at": "q = (1/15, 0, 0)", "equivalent_wavevectors": 2, "frequency_cm-1": 41, "speed_km_per_s": 7.2, "lifetime_ps": 120, "percent_of_heat": 1.4}, {"branch": 3, "at": "q = (0, 1/7, 1/17)", "equivalent_wavevectors": 4, "frequency_cm-1": 54, "speed_km_per_s": 7.2, "lifetime_ps": 72, "percent_of_heat": 1.3}, {"branch": 3, "at": "q = (1/15, 1/7, 0)", "equivalent_wavevectors": 4, "frequency_cm-1": 55, "speed_km_per_s": 7.4, "lifetime_ps": 56, "percent_of_heat": 1.1}, {"branch": 3, "at": "q = (0, 1/7, 0)", "equivalent_wavevectors": 2, "frequency_cm-1": 41, "speed_km_per_s": 8.4, "lifetime_ps": 82, "percent_of_heat": 1.1}, {"branch": 1, "at": "q = (1/15, 1/7, 1/17)", "equivalent_wavevectors": 8, "frequency_cm-1": 38, "speed_km_per_s": 4.0, "lifetime_ps": 95, "percent_of_heat": 1.0}, {"branch": 1, "at": "q = (1/15, 0, 1/17)", "equivalent_wavevectors": 4, "frequency_cm-1": 32, "speed_km_per_s": 4.0, "lifetime_ps": 160, "percent_of_heat": 1.0}, {"branch": 1, "at": "q = (1/15, 1/7, 0)", "equivalent_wavevectors": 4, "frequency_cm-1": 36, "speed_km_per_s": 4.9, "lifetime_ps": 80, "percent_of_heat": 0.7}], "heat_capacity_weighted_anharmonic_linewidth_percent_of_frequency": 0.42, "cubic_forces_at_classical_thermal_displacements_percent_of_harmonic": 15, "four_phonon_percent_of_heat_carrying_phonons_scattering": 5, "tunnelling_percent_of_conductivity": 0}, "ground_state": {"method": "r²SCAN", "program": "dft", "energy_above_hull_meV_per_atom": 0, "magnetic_order": "none"}, "notes_on_the_results": {"notes": ["The conductivity would be 6% higher without four-phonon scattering, and 2% lower in the relaxation-time approximation.", "Our own correction for the longest sound waves, which phono3py's mesh samples poorly, gives 6% of the conductivity.", "A separate calculation of its harmonic spectrum, by frozen waves, found no imaginary mode at its own wavevectors."]}, "run_times": {"this_property": ["Drawing of randomly displaced supercells: 1 s on 4 vCPUs (Intel Xeon).", "r²SCAN single point, 118 runs: from 6 s (20 atoms, 60 k-points) to 44 s (32 atoms, 72 k-points) on 16 vCPUs, summing to 28 min.", "r²SCAN single point, 14 runs (16 atoms): from 10 s (60 k-points) to 37 s (4×4×4 k-mesh) on 4 vCPUs, summing to 5.3 min.", "phono3py and FourPhonon, phonon Boltzmann transport with three-phonon scattering and randomly sampled four-phonon processes, after a fit of force constants to given forces (4 atoms, 3,570 three-phonon q-points): 13 min on 16 vCPUs (AMD EPYC).", "Together these used 11 vCPU-hours."]}}